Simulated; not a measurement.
{"material": "amorphous SiO₂/largely crystalline HfO₂ with an oxide layer of 75% U and 25% B", "family": "dipole layers between amorphous silica and largely crystalline hafnia", "design": {"dopant": "U", "codopant": "B", "share": 25}, "added_cations_1e14_per_cm2": {"B": 1.81, "U": 5.44}, "method": "Learned potentials made this structure. NEP89 quenched the two films, and PET-MAD relaxed them, and then, with every mass set to 25 u, melted the middle of the stack at 5000 K, held it at 3200 K for 4.5 ps, cooled it to 1400 K in 9 ps and then to 100 K, and relaxed it. r²SCAN at 500 eV (PAW, Γ point, dipole correction) then relaxed it for up to 12 steps, towards 0.12 eV/Å. Atoms tagged 0 stayed where the potentials put them, and those tagged 2 moved as one body. The undoped stacks' and crystalline oxides' values were calculated beforehand in the DFT code, with the same PAW files. A threshold shift is the vacuum step of a blank, which is the same stack with a layer of HfO₂, less this stack's.", "check_against_measurements": "This method missed its check: for six elements, differences between mean shifts were 0.32 V off, where 0.25 was allowed and predicting no change gives 0.44. That supports a large change's direction, and not its size. The other quantities are unchecked. No measured shift was compared for B. No measured shift was compared for U.", "limits": "There is no silicon channel, gate metal or fixed charge, and the layer was put at the interface by hand. The potentials have no explicit long-range electrostatics. PET-MAD's energies favour large dipoles more than r²SCAN's do, so it probably exaggerates differences between layers. The slab's free faces can set its gap. The melt's height is fixed by an assumed volume for each oxide, which the added thickness mostly repeats.", "note": "This is one small glass. Its step scatters from glass to glass by 0.6 to 1.2 V, depending on the layer, so only the mean of many is a prediction. A state's shares are as the DFT code divides it among the atoms, and another division would give other shares.", "zero_of_the_shifts": "The blank only adds HfO₂ to HfO₂, which should shift nothing, yet its vacuum step lies 0.26 ± 0.05 V from that of the stack with no layer, for an unknown cause. So the zero of these shifts is unsure by about that much, and those from the blank were mostly more negative than the measured ones.", "threshold_shift_of_all_cells_V": {"mean": -0.336, "standard_error": 0.064, "cells": 117, "mean_from_the_stack_with_no_layer": -0.076}, "r2SCAN": {"vacuum_step_hafnia_less_silica_eV": -1.033, "slab_gap_eV": 1.453, "highest_filled_state_shares": {"O": 0.96, "Si": 0.0, "Hf": 0.04, "U": 0.0, "B": 0.0}, "lowest_empty_state_shares": {"O": 0.09, "Si": 0.0, "Hf": 0.0, "U": 0.9, "B": 0.0}, "threshold_shift_V": 0.486, "largest_force_left_eV_per_angstrom": 0.244, "dopants": {"B": {"effective_coordination_number": 2.99, "oxygen_bond_angstrom": 1.381, "share_of_its_oxygens_on_Si": 0.0, "share_of_its_oxygens_on_Hf": 0.4}, "U": {"effective_coordination_number": 3.92, "oxygen_bond_angstrom": 1.966, "share_of_its_oxygens_on_Si": 0.2, "share_of_its_oxygens_on_Hf": 0.48}}, "Si_O_Si_bridges": 44, "oxygens_on_one_Si": 8, "O_O_bonds": 0}, "structure_from_the_learned_potentials": {"cell_angstrom": [10.5, 10.5, 30.0], "elements": "O O Si Si O O O O O Si O O O Si Si Si O O Si O Si O O Si O Si O Si O O O O O O O Si Si O Si O Si Si Si O O O Si Si O Si O O O O Si O O Si O O O O O O Si O O O O O Si O Hf O O O O Hf Hf Hf O O O O O Hf O Hf O Hf O O O O Hf Hf O O Hf O O O Hf Hf Hf O O O O Hf O O Hf O O Hf Hf O O O O O O O O Hf O Hf O O O O Hf O O O Hf Hf O Hf O O Hf O O O O U O O O O O O O O U O U O B B O O O U O O O O O U U", "tags": "01011100010100111110101100111011011000000010000101000001101110110101001122121222111121212111222212121112122211222112112212211112111212212221121211111111111111111111111111111", "positions_angstrom": [[4.548, 9.423, 6.161], [9.821, 3.579, 9.172], [1.286, 8.733, 8.77], [0.415, 2.472, 9.681], [1.023, 9.271, 18.937], [10.192, 1.656, 10.884], [8.358, 1.677, 8.331], [8.595, 7.397, 7.624], [8.01, 4.345, 7.436], [4.589, 5.429, 9.894], [7.079, 8.586, 5.671], [8.195, 5.322, 12.287], [4.397, 6.359, 8.548], [4.321, 5.8, 7.051], [5.36, 9.376, 12.235], [5.513, 0.953, 14.316], [8.656, 8.655, 9.812], [3.185, 6.23, 13.677], [9.409, 6.062, 11.521], [0.946, 1.65, 8.313], [9.341, 7.367, 9.036], [2.76, 8.645, 8.082], [5.96, 1.489, 9.526], [4.075, 1.319, 11.928], [8.089, 6.135, 5.445], [7.242, 4.876, 6.092], [6.64, 8.486, 11.793], [4.709, 2.513, 9.398], [5.325, 0.35, 11.561], [6.336, 0.711, 5.189], [3.983, 8.674, 11.693], [3.134, 5.472, 10.648], [6.229, 2.314, 7.228], [9.053, 2.629, 16.457], [4.411, 1.939, 13.422], [0.662, 1.818, 6.702], [0.393, 9.435, 6.095], [3.767, 2.085, 8.163], [6.037, 2.273, 5.631], [2.039, 2.406, 6.126], [8.977, 3.139, 7.9], [6.831, 1.205, 8.229], [2.481, 9.393, 11.595], [0.237, 0.528, 5.796], [6.647, 10.227, 7.608], [4.456, 2.57, 5.49], [3.451, 2.866, 6.745], [8.228, 8.701, 11.384], [1.895, 8.942, 5.653], [1.836, 4.64, 11.26], [9.952, 2.892, 6.617], [6.951, 3.549, 5.119], [3.434, 4.455, 7.028], [9.718, 8.455, 5.502], [8.378, 7.651, 6.037], [4.009, 2.485, 10.852], [1.591, 3.449, 10.19], [3.227, 8.516, 6.508], [1.814, 9.258, 15.547], [9.225, 7.617, 12.065], [2.714, 0.472, 11.92], [3.613, 6.975, 6.181], [5.061, 4.044, 9.183], [5.848, 5.603, 10.927], [6.135, 9.835, 6.11], [8.974, 6.092, 9.945], [0.512, 7.299, 8.946], [5.263, 9.866, 13.824], [0.296, 9.447, 7.708], [5.799, 5.492, 6.485], [6.742, 4.633, 11.97], [1.624, 9.349, 10.22], [1.549, 0.201, 23.351], [5.384, 8.955, 22.872], [0.607, 2.346, 19.197], [0.181, 0.205, 24.824], [4.051, 3.851, 20.836], [9.386, 1.951, 24.451], [1.548, 7.201, 23.35], [9.386, 8.95, 24.454], [10.232, 0.264, 16.544], [3.656, 3.425, 18.136], [3.958, 6.426, 17.91], [1.468, 7.296, 21.255], [5.429, 7.204, 24.83], [4.191, 1.469, 17.601], [8.241, 0.201, 24.88], [5.262, 1.994, 20.732], [2.661, 1.951, 23.068], [5.542, 5.232, 20.769], [1.177, 0.288, 21.242], [3.549, 1.428, 19.846], [0.182, 7.204, 24.825], [8.241, 3.702, 24.878], [4.133, 8.95, 24.455], [6.798, 7.201, 23.356], [9.456, 3.01, 13.338], [0.134, 5.457, 22.867], [2.692, 5.04, 17.275], [7.909, 1.952, 23.068], [8.678, 5.232, 17.526], [6.465, 5.512, 18.965], [3.895, 4.231, 13.779], [1.549, 3.701, 23.351], [0.27, 8.945, 20.684], [8.24, 7.2, 24.881], [5.429, 0.203, 24.829], [7.91, 5.452, 23.067], [9.348, 4.692, 19.955], [10.212, 1.616, 20.839], [7.912, 8.951, 23.068], [5.43, 3.703, 24.83], [4.133, 5.451, 24.456], [9.58, 0.644, 14.37], [6.944, 10.054, 17.381], [4.134, 1.95, 24.457], [9.547, 3.546, 18.327], [5.081, 1.249, 15.827], [0.134, 8.956, 22.868], [5.383, 5.456, 22.873], [1.75, 6.478, 16.204], [0.181, 3.703, 24.823], [2.988, 3.702, 24.878], [1.558, 2.247, 14.449], [9.84, 4.834, 14.878], [2.455, 3.129, 19.761], [6.59, 3.645, 21.185], [6.798, 0.2, 23.357], [6.544, 0.436, 21.092], [8.48, 9.381, 15.641], [0.143, 7.344, 14.508], [2.989, 0.201, 24.879], [7.524, 0.279, 19.328], [0.134, 1.956, 22.866], [2.662, 8.952, 23.064], [0.65, 4.067, 17.016], [9.385, 5.451, 24.453], [6.797, 3.702, 23.356], [5.382, 1.957, 22.872], [0.489, 5.574, 20.731], [8.623, 1.992, 19.333], [2.988, 7.201, 24.878], [1.569, 10.183, 17.31], [2.661, 5.452, 23.066], [6.818, 6.82, 21.117], [9.932, 7.488, 17.416], [2.184, 1.523, 17.086], [4.948, 8.19, 17.431], [0.453, 5.507, 11.593], [1.18, 3.651, 21.317], [3.533, 4.259, 15.644], [6.984, 1.4, 13.859], [8.389, 10.262, 11.827], [8.098, 8.728, 19.22], [1.763, 5.073, 19.223], [9.656, 7.181, 20.386], [9.894, 6.247, 16.063], [9.231, 10.403, 20.631], [7.927, 6.823, 19.209], [7.181, 3.112, 11.536], [7.579, 9.083, 16.651], [9.4, 10.394, 15.503], [5.926, 1.601, 18.838], [5.527, 8.295, 19.146], [2.335, 3.965, 12.625], [2.234, 7.673, 14.518], [3.643, 9.977, 17.684], [1.658, 8.697, 12.759], [5.772, 4.57, 13.272], [7.19, 7.763, 16.852], [4.327, 8.011, 15.68], [8.6, 1.655, 12.426], [0.111, 2.503, 15.423]]}, "structure_after_r2SCAN": {"cell_angstrom": [10.5, 10.5, 30.0], "elements": "O O Si Si O O O O O Si O O O Si Si Si O O Si O Si O O Si O Si O Si O O O O O O O Si Si O Si O Si Si Si O O O Si Si O Si O O O O Si O O Si O O O O O O Si O O O O O Si O Hf O O O O Hf Hf Hf O O O O O Hf O Hf O Hf O O O O Hf Hf O O Hf O O O Hf Hf Hf O O O O Hf O O Hf O O Hf Hf O O O O O O O O Hf O Hf O O O O Hf O O O Hf Hf O Hf O O Hf O O O O U O O O O O O O O U O U O B B O O O U O O O O O U U", "tags": "01011100010100111110101100111011011000000010000101000001101110110101001122121222111121212111222212121112122211222112112212211112111212212221121211111111111111111111111111111", "positions_angstrom": [[4.548, 9.423, 6.161], [9.839, 3.578, 9.166], [1.286, 8.733, 8.77], [0.443, 2.492, 9.678], [1.561, 9.087, 19.178], [10.243, 1.719, 10.936], [8.358, 1.677, 8.331], [8.595, 7.397, 7.624], [8.01, 4.345, 7.436], [4.632, 5.424, 9.898], [7.079, 8.586, 5.671], [8.264, 5.305, 12.29], [4.397, 6.359, 8.548], [4.321, 5.8, 7.051], [5.482, 9.285, 12.194], [5.608, 0.775, 14.354], [8.737, 8.657, 9.829], [3.454, 6.052, 13.649], [9.486, 6.028, 11.513], [0.946, 1.65, 8.313], [9.354, 7.354, 9.03], [2.76, 8.645, 8.082], [5.956, 1.478, 9.523], [4.17, 1.189, 11.952], [8.089, 6.135, 5.445], [7.242, 4.876, 6.092], [6.8, 8.441, 11.805], [4.69, 2.481, 9.421], [5.457, 0.28, 11.568], [6.336, 0.711, 5.189], [4.155, 8.581, 11.547], [3.198, 5.453, 10.691], [6.229, 2.314, 7.228], [9.244, 2.59, 16.83], [4.486, 1.772, 13.478], [0.662, 1.818, 6.702], [0.393, 9.435, 6.095], [3.767, 2.085, 8.163], [6.037, 2.273, 5.631], [2.039, 2.406, 6.126], [8.977, 3.139, 7.9], [6.831, 1.205, 8.229], [2.618, 9.235, 11.575], [0.237, 0.528, 5.796], [6.647, 10.227, 7.608], [4.456, 2.57, 5.49], [3.451, 2.866, 6.745], [8.377, 8.677, 11.412], [1.895, 8.942, 5.653], [1.907, 4.59, 11.275], [9.952, 2.892, 6.617], [6.951, 3.549, 5.119], [3.434, 4.455, 7.028], [9.718, 8.455, 5.502], [8.378, 7.651, 6.037], [4.043, 2.385, 10.908], [1.656, 3.44, 10.159], [3.227, 8.516, 6.508], [2.319, 9.062, 15.591], [9.372, 7.58, 12.071], [2.834, 0.307, 11.957], [3.613, 6.975, 6.181], [5.034, 4.012, 9.214], [5.941, 5.545, 10.893], [6.135, 9.835, 6.11], [9.0, 6.082, 9.952], [0.512, 7.299, 8.946], [5.328, 9.714, 13.801], [0.296, 9.447, 7.708], [5.799, 5.492, 6.485], [6.842, 4.578, 11.934], [1.67, 9.264, 10.255], [2.048, -0.021, 23.602], [5.882, 8.733, 23.122], [1.053, 2.11, 19.457], [0.679, -0.017, 25.074], [4.537, 3.654, 20.916], [9.885, 1.729, 24.702], [2.047, 6.979, 23.6], [9.885, 8.727, 24.704], [10.646, 0.157, 16.491], [3.997, 3.135, 18.193], [4.262, 6.117, 17.968], [1.949, 7.057, 21.491], [5.928, 6.982, 25.08], [4.59, 1.112, 17.799], [8.739, -0.021, 25.13], [5.718, 1.753, 20.964], [3.159, 1.729, 23.318], [6.02, 4.971, 21.042], [1.647, 0.079, 21.498], [3.998, 1.192, 20.067], [0.68, 6.982, 25.075], [8.739, 3.48, 25.129], [4.632, 8.728, 24.705], [7.296, 6.979, 23.606], [9.491, 2.998, 13.501], [0.632, 5.235, 23.117], [2.984, 4.707, 17.316], [8.407, 1.729, 23.318], [9.487, 5.376, 18.056], [6.97, 5.229, 19.243], [4.01, 4.002, 13.765], [2.047, 3.479, 23.601], [0.808, 8.734, 20.918], [8.739, 6.978, 25.131], [5.928, -0.019, 25.079], [8.408, 5.23, 23.317], [9.823, 4.298, 20.424], [10.666, 1.393, 21.102], [8.41, 8.728, 23.318], [5.928, 3.481, 25.081], [4.631, 5.229, 24.707], [9.672, 0.616, 14.446], [7.487, 9.866, 17.595], [4.632, 1.728, 24.707], [10.09, 3.393, 18.676], [5.302, 0.984, 15.904], [0.633, 8.734, 23.118], [5.881, 5.234, 23.123], [2.0, 6.194, 16.228], [0.679, 3.48, 25.073], [3.487, 3.48, 25.129], [1.629, 2.289, 14.629], [9.909, 4.846, 15.308], [2.918, 2.881, 19.91], [7.05, 3.394, 21.447], [7.297, -0.022, 23.607], [7.034, 0.233, 21.319], [8.847, 9.22, 15.72], [0.491, 7.245, 14.547], [3.487, -0.021, 25.129], [7.994, 0.109, 19.543], [0.632, 1.734, 23.116], [3.161, 8.73, 23.314], [1.078, 3.639, 17.131], [9.884, 5.229, 24.703], [7.296, 3.48, 23.606], [5.881, 1.734, 23.123], [0.962, 5.328, 20.967], [9.087, 1.803, 19.569], [3.486, 6.979, 25.128], [1.888, 9.842, 17.425], [3.16, 5.23, 23.316], [7.298, 6.609, 21.363], [10.619, 7.863, 17.29], [2.608, 1.11, 17.442], [5.343, 7.796, 17.519], [0.51, 5.437, 11.587], [1.786, 3.461, 21.548], [3.821, 4.059, 15.647], [7.056, 1.266, 13.831], [8.609, 10.208, 11.913], [8.458, 8.542, 19.506], [2.0, 4.764, 19.292], [10.17, 6.962, 20.475], [10.189, 6.414, 16.253], [9.735, 10.17, 20.8], [8.319, 6.663, 19.489], [7.366, 3.057, 11.544], [8.07, 8.906, 16.831], [9.708, 10.281, 15.543], [6.339, 1.334, 19.058], [5.945, 7.828, 19.239], [2.396, 3.886, 12.631], [2.567, 7.466, 14.558], [4.114, 9.573, 17.779], [1.948, 8.46, 12.788], [5.847, 4.413, 13.201], [7.788, 7.554, 17.061], [4.732, 7.654, 15.773], [8.711, 1.628, 12.508], [0.137, 2.48, 15.57]]}, "run_times": ["melt and quench of 2 cells with the learned potential PET-MAD, 64 runs (173 atoms): 2,401 to 6,276 s each on 4 vCPUs (AMD EPYC, Intel Xeon).", "r²SCAN relaxation, 126 runs (173 atoms): 574 to 7,458 s each on 16 vCPUs (AMD EPYC, Intel Xeon).", "HSE06 single point, 4 runs (173 atoms): 693 to 2,666 s each on 16 vCPUs (AMD EPYC, Intel Xeon)."]}